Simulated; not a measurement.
{"formula": "La2Mo2O7", "space_group": "Pnnm", "property": "a calculation that gave no result", "of": {"calculation": "magnetocrystalline anisotropy", "settings": {"functional": "r2SCAN", "self-consistent": false}}, "method": {"name": "magnetocrystalline anisotropy, for the crystal as relaxed in r²SCAN+U (U = 2.7 eV on Mo)", "program": "dft"}, "notes": ["The remaining notes are on the crystal's structure and ground state.", "A real form can lie above another if it is made at high pressure or temperature. DFT can also misrank two forms, as r²SCAN puts rutile above anatase, and hcp Co above bcc.", "The gap in r²SCAN+U may be too narrow, but a U on Mo or W can also open a gap in a crystal that is really a metal.", "r²SCAN+U can choose the wrong magnetic order, or give one to a crystal that really has none."], "caution": "The crystal's structure or ground state is in some doubt; see the notes after the results.", "structure": {"cell": {"a": 6.041, "b": 12.413, "c": 3.929}, "sites": [["La", "4g", 0.3974, 0.3445, 0], ["Mo", "4g", 0.3111, 0.0534, 0], ["O", "2a", 0, 0, 0], ["O", "4g", 0.1461, 0.201, 0], ["O", "4g", 0.2295, 0.5437, 0], ["O", "4g", 0.3882, 0.8839, 0]], "relaxed_in": "r²SCAN+U (U = 2.7 eV on Mo)", "starting_structure": "a measured one from the Crystallography Open Database"}, "ground_state": {"method": "r²SCAN+U", "program": "dft", "energy_above_hull_meV_per_atom": 67, "magnetic_order": "antiferromagnetic"}, "notes_on_the_results": {"notes": ["The anisotropy is not settled, since r²SCAN loses the gap that the crystal has in its ground state. The finest k-mesh has 90 points, with a smearing of 0.1 eV.", "The remaining notes are on the crystal's structure and ground state.", "The crystal lies 67 meV per atom above another structure of this formula, one built by analogy with a form of Sm₂Mo₂O₇, in space group I4_1/a.", "A U works against bonds between atoms of Mo or W, and favours moments in their place: in our tests with r²SCAN, it removed the pairs of MoO₂'s measured structure, and took the real La₂Mo₂O₇ from 9 to 67 meV per atom above the hull. This crystal has such bonds, so its energy above the hull is probably too high. Here such atoms have moments and lie near enough to bond, so those moments, the structure and any gap may be false."]}, "run_times": {"this_calculation": ["r²SCAN single point with force-theorem magnetic anisotropy, stopped by an error (44 atoms, 16 k-points, spin-polarised): 7.6 min on 16 vCPUs (Intel Xeon).", "r²SCAN single point, 4 runs (44 atoms, spin-polarised): from 37 s to 3.1 min (both of those: 16 k-points) on 16 vCPUs, summing to 6.1 min.", "pymatgen, Ewald sums of magnetic dipoles: 1 s on 4 vCPUs (AMD EPYC).", "Together these used 3.6 vCPU-hours."]}}